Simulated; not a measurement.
{"formula": "CsAuTe", "space_group": "Pmma", "property": "band gap under pressure", "method": {"name": "r²SCAN+rVV10, from cells of slightly less and more volume with the shape and atoms relaxed, at 0 K", "program": "dft", "known_error": "In our tests of r²SCAN on nine mostly stiff crystals without moments, the gap's dE/d ln V was on average 1.0 eV from the measured one and its dE/dP 7 meV per GPa, though a soft crystal's error per GPa can be many times that."}, "notes": ["The slopes leave out spin–orbit coupling, which can change them.", "The remaining notes are on the crystal's structure and ground state.", "The gap in r²SCAN+rVV10 is typically 20 to 30% too narrow, by our tests.", "With spin–orbit coupling a gap in r²SCAN+rVV10 is usually too narrow, so it needn't be nearer the real one than the gap without."], "caution": "Some of these results are doubtful; see the notes after them.", "structure": {"cell": {"a": 6.051, "b": 5.32, "c": 7.247}, "sites": [["Cs", "2e", 0.25, 0, 0.2882], ["Au", "2b", 0, 0.5, 0], ["Te", "2f", 0.25, 0.5, 0.7054]], "relaxed_in": "r²SCAN+rVV10", "starting_structure": "a measured one from the Crystallography Open Database"}, "values": {"gap_slope_with_pressure_meV_per_GPa": -48.4, "gap_slope_with_log_volume_eV": 0.81, "least_direct_gap_slope_with_log_volume_eV": 0.81, "hydrostatic_bulk_modulus_GPa": 16.8}, "ground_state": {"method": "r²SCAN+rVV10", "program": "dft", "energy_above_hull_meV_per_atom": 0, "band_gap_eV": 1.39, "band_gap_with_spin_orbit_eV": 1.26, "magnetic_order": "none"}, "notes_on_the_results": {"notes": ["With 2% less and more volume (steps of 0.02 in ln V), and the shape and atoms relaxed, the pressure changes by +0.36 and −0.32 GPa, which is a bulk modulus of 16.8 GPa. Each 1% of volume changes a by 0.40%, b by 0.35% and c by 0.25%.", "The r²SCAN+rVV10 gap changes by −17 meV when squeezed and by +16 meV when stretched, so dE/d ln V is 0.81 eV and dE/dP is −48.4 meV per GPa.", "The gap stays direct, so the least direct gap has nearly the same slope.", "A slope of under 1 eV in the volume is within the method's error, so even its sign is unsure.", "The remaining notes are on the crystal's structure and ground state.", "Learned potentials relaxed some other structures of this formula and put them higher, and DFT didn't calculate them, so one may still be lower."]}, "run_times": {"this_property": ["r²SCAN+rVV10 relaxation in a fixed cell, 8 runs (6 atoms, 180 k-points): from 6 s (1 step) to 13 s (3 steps) on 16 vCPUs (AMD EPYC), summing to 81 s.", "r²SCAN+rVV10 single point with band energies, 3 runs (6 atoms, 48 k-points): from 13 s (bands at 40 k-points) to 15 s (bands at 47 k-points) on 4 vCPUs (AMD EPYC), summing to 42 s.", "Together these used 24 vCPU-minutes."]}}